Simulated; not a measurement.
{"material": "amorphous SiO₂/largely crystalline HfO₂ with an oxide layer of 50% Sc and 50% Tc", "family": "dipole layers between amorphous silica and largely crystalline hafnia", "design": {"dopant": "Sc", "codopant": "Tc", "share": 50}, "added_cations_1e14_per_cm2": {"Sc": 3.63, "Tc": 3.63}, "method": "Learned potentials made this structure. NEP89 quenched the two films, and PET-MAD relaxed them, and then, with every mass set to 25 u, melted the middle of the stack at 5000 K, held it at 3200 K for 4.5 ps, cooled it to 1400 K in 9 ps and then to 100 K, and relaxed it. r²SCAN at 500 eV (PAW, Γ point, dipole correction) then relaxed it for up to 12 steps, towards 0.12 eV/Å. Atoms tagged 0 stayed where the potentials put them, and those tagged 2 moved as one body. The undoped stacks' and crystalline oxides' values were calculated beforehand in the DFT code, with the same PAW files. A threshold shift is the vacuum step of a blank, which is the same stack with a layer of HfO₂, less this stack's. In trials with Tc alone, no chain of bonds joined the silica to the hafnia in 8 of 11 cells. The shift of such a cell is that of two separate faces with the oxide between them, and not of a bonded gate stack.", "check_against_measurements": "This method missed its check: for six elements, differences between mean shifts were 0.32 V off, where 0.25 was allowed and predicting no change gives 0.44. That supports a large change's direction, and not its size. The other quantities are unchecked. Measured with Sc alone, in other stacks: −0.05 V for a whole film of its oxide, with fixed charge taken out (Adachi et al., ECS Transactions 11(4), 157, 2007). No measured shift was compared for Tc.", "limits": "There is no silicon channel, gate metal or fixed charge, and the layer was put at the interface by hand. The potentials have no explicit long-range electrostatics. PET-MAD's energies favour large dipoles more than r²SCAN's do, so it probably exaggerates differences between layers. The slab's free faces can set its gap. The melt's height is fixed by an assumed volume for each oxide, which the added thickness mostly repeats.", "note": "This is one small glass. Its step scatters from glass to glass by 0.6 to 1.2 V, depending on the layer, so only the mean of many is a prediction. A state's shares are as the DFT code divides it among the atoms, and another division would give other shares.", "zero_of_the_shifts": "The blank only adds HfO₂ to HfO₂, which should shift nothing, yet its vacuum step lies 0.26 ± 0.05 V from that of the stack with no layer, for an unknown cause. So the zero of these shifts is unsure by about that much, and those from the blank were mostly more negative than the measured ones. This layer's mean shift is negative from the blank and positive from the stack with no layer, so the calculation doesn't show which way it moves a threshold.", "threshold_shift_of_all_cells_V": {"mean": -0.241, "standard_error": 0.084, "cells": 105, "mean_from_the_stack_with_no_layer": 0.039}, "r2SCAN": {"vacuum_step_hafnia_less_silica_eV": -2.446, "slab_gap_eV": 0.621, "highest_filled_state_shares": {"Si": 0.03, "O": 0.95, "Hf": 0.0, "Tc": 0.0, "Sc": 0.02}, "lowest_empty_state_shares": {"Si": 0.0, "O": 0.49, "Hf": 0.03, "Tc": 0.48, "Sc": 0.0}, "threshold_shift_V": 0.819, "largest_force_left_eV_per_angstrom": 0.067, "dopants": {"Sc": {"effective_coordination_number": 4.64, "oxygen_bond_angstrom": 2.051, "share_of_its_oxygens_on_Si": 0.42, "share_of_its_oxygens_on_Hf": 0.37}, "Tc": {"effective_coordination_number": 4.28, "oxygen_bond_angstrom": 1.755, "share_of_its_oxygens_on_Si": 0.06, "share_of_its_oxygens_on_Hf": 0.56}}, "Si_O_Si_bridges": 42, "oxygens_on_one_Si": 12, "O_O_bonds": 0}, "structure_from_the_learned_potentials": {"cell_angstrom": [10.5, 10.5, 31.0], "elements": "Si Si O O Si O O Si O Si Si Si O O O O Si Si O O O O Si O O O O O Si O Si O O O O O Si O Si O Si O O O O O O O O O Si O Si Si Si Si O Si O O O O O Si Si O O O O O O Si O O O O O O Hf O O O O O Hf O O Hf O Hf O O Hf O O O Hf Hf O Hf Hf O O Hf O O O O Hf Hf O Hf Hf Hf O O O O Hf O O O O O O O Hf O Hf Hf O O Hf O O O O Hf Hf Hf O Hf O O O O O O Tc Sc Tc O O Sc O O O O O O Sc Tc O O O O O O Tc Sc O O", "tags": "1001111011100101110100101010010110101001110001111110100011100001001110101122122121122222211111211212222112122221212111122211111121222121212111221111111111111111111111111111", "positions_angstrom": [[0.364, 4.727, 15.829], [10.06, 7.42, 6.528], [2.42, 7.739, 7.666], [4.148, 8.351, 10.011], [1.889, 7.308, 15.372], [0.652, 3.619, 9.61], [6.389, 3.872, 10.829], [6.4, 3.985, 7.074], [8.458, 10.273, 12.188], [2.975, 1.553, 12.054], [9.839, 0.433, 12.782], [7.18, 6.887, 6.222], [9.618, 8.591, 7.58], [5.847, 10.428, 10.878], [2.889, 2.609, 8.59], [0.756, 9.171, 9.953], [0.53, 3.223, 13.026], [7.634, 3.583, 9.848], [6.654, 5.325, 6.132], [0.313, 4.524, 12.087], [2.307, 5.9, 5.87], [6.117, 7.909, 5.491], [4.882, 3.91, 11.426], [0.992, 3.598, 7.064], [4.036, 4.524, 10.176], [8.722, 7.001, 5.662], [0.308, 6.346, 10.191], [6.251, 1.048, 8.638], [8.091, 9.01, 7.944], [7.904, 1.942, 10.142], [3.432, 8.661, 8.516], [2.188, 0.921, 10.729], [3.313, 0.4, 13.083], [0.709, 1.144, 8.512], [9.532, 0.345, 14.482], [4.889, 4.062, 7.644], [10.435, 4.778, 10.514], [2.571, 5.163, 8.345], [4.986, 8.916, 6.116], [4.419, 8.461, 12.472], [1.548, 0.068, 9.502], [1.732, 7.672, 11.897], [0.806, 8.001, 5.624], [0.138, 6.085, 7.289], [6.625, 2.439, 6.493], [6.646, 3.56, 16.638], [0.636, 10.103, 12.572], [0.669, 6.202, 15.256], [9.456, 7.944, 11.687], [8.859, 4.481, 10.366], [5.287, 8.893, 11.173], [2.778, 10.134, 8.509], [0.425, 7.835, 10.948], [1.266, 2.675, 8.399], [3.678, 4.028, 8.71], [6.469, 0.862, 7.013], [4.317, 2.404, 11.654], [8.096, 8.616, 12.294], [2.985, 6.947, 14.216], [7.447, 4.266, 8.273], [7.717, 10.283, 6.957], [4.834, 8.659, 7.722], [3.55, 8.438, 5.429], [7.058, 0.522, 9.918], [1.484, 5.181, 7.119], [7.299, 7.582, 7.707], [2.001, 2.663, 12.758], [7.947, 9.713, 9.417], [1.438, 8.804, 15.024], [5.354, 0.035, 6.088], [6.775, 8.176, 11.417], [2.321, 7.546, 6.051], [8.455, 8.668, 17.134], [6.867, 4.724, 18.853], [3.72, 4.298, 25.52], [6.165, 7.792, 25.567], [3.216, 6.069, 19.251], [6.485, 6.04, 23.755], [7.602, 0.792, 24.035], [8.641, 6.489, 19.887], [3.764, 6.037, 23.559], [3.472, 9.207, 19.369], [2.793, 7.867, 21.849], [9.019, 9.54, 23.558], [7.602, 4.291, 24.041], [8.973, 7.792, 25.516], [3.719, 0.793, 25.51], [2.353, 7.789, 24.037], [6.16, 0.787, 25.56], [5.39, 2.8, 21.578], [2.516, 0.694, 21.886], [7.183, 3.988, 21.984], [9.818, 9.991, 21.438], [3.12, 10.281, 16.949], [8.966, 0.794, 25.512], [4.567, 5.152, 17.095], [7.08, 8.421, 15.785], [10.267, 6.04, 25.144], [9.752, 4.573, 21.812], [2.353, 4.291, 24.041], [5.018, 9.538, 25.139], [6.484, 2.542, 23.753], [1.239, 9.54, 23.757], [10.439, 4.892, 18.588], [7.841, 0.687, 18.674], [6.164, 4.287, 25.571], [5.116, 5.782, 21.21], [9.012, 2.545, 23.559], [5.016, 6.038, 25.147], [2.35, 0.792, 24.04], [3.763, 2.548, 23.56], [6.475, 6.976, 20.485], [7.605, 7.79, 24.041], [3.156, 5.981, 21.238], [1.234, 6.039, 23.75], [1.389, 3.717, 19.48], [1.454, 4.449, 17.066], [6.809, 2.327, 20.224], [1.858, 2.471, 21.012], [8.971, 4.298, 25.517], [3.766, 9.538, 23.554], [1.233, 2.54, 23.75], [10.485, 1.549, 21.253], [10.304, 7.871, 22.144], [0.075, 6.82, 18.184], [2.262, 4.282, 21.962], [3.786, 9.63, 21.34], [3.905, 3.147, 20.328], [10.266, 9.539, 25.146], [8.721, 2.797, 21.315], [0.915, 7.788, 25.567], [0.909, 0.792, 25.568], [5.015, 2.54, 25.146], [5.671, 8.804, 20.83], [0.914, 4.288, 25.567], [7.836, 7.267, 21.976], [3.722, 7.791, 25.509], [9.479, 8.295, 18.765], [10.264, 2.541, 25.144], [4.032, 7.831, 17.975], [7.611, 2.415, 14.22], [6.796, 0.119, 20.246], [6.489, 9.539, 23.747], [9.012, 6.042, 23.558], [9.533, 4.617, 16.784], [2.603, 7.226, 16.824], [7.76, 8.343, 13.877], [8.292, 9.173, 20.342], [8.22, 1.25, 15.237], [3.02, 4.229, 18.377], [3.566, 0.825, 18.185], [2.257, 1.148, 19.286], [3.712, 2.406, 17.448], [2.307, 9.228, 13.295], [9.154, 3.434, 19.42], [9.95, 2.046, 12.612], [5.206, 0.797, 21.543], [5.844, 6.987, 18.571], [5.196, 0.544, 18.746], [0.226, 9.456, 19.797], [7.695, 2.574, 18.35], [9.592, 6.354, 21.557], [6.961, 0.116, 15.604], [7.049, 6.286, 16.216], [0.542, 6.187, 20.52], [8.881, 1.977, 16.627], [5.277, 8.484, 16.515], [8.057, 0.784, 21.83], [6.281, 5.143, 17.273], [3.516, 6.617, 12.427], [0.336, 3.647, 14.601], [4.626, 4.98, 12.579]]}, "structure_after_r2SCAN": {"cell_angstrom": [10.5, 10.5, 31.0], "elements": "Si Si O O Si O O Si O Si Si Si O O O O Si Si O O O O Si O O O O O Si O Si O O O O O Si O Si O Si O O O O O O O O O Si O Si Si Si Si O Si O O O O O Si Si O O O O O O Si O O O O O O Hf O O O O O Hf O O Hf O Hf O O Hf O O O Hf Hf O Hf Hf O O Hf O O O O Hf Hf O Hf Hf Hf O O O O Hf O O O O O O O Hf O Hf Hf O O Hf O O O O Hf Hf Hf O Hf O O O O O O Tc Sc Tc O O Sc O O O O O O Sc Tc O O O O O O Tc Sc O O", "tags": "1001111011100101110100101010010110101001110001111110100011100001001110101122122121122222211111211212222112122221212111122211111121222121212111221111111111111111111111111111", "positions_angstrom": [[0.257, 4.662, 15.634], [10.06, 7.42, 6.528], [2.42, 7.739, 7.666], [4.129, 8.329, 10.007], [1.772, 7.238, 15.193], [0.639, 3.604, 9.606], [6.374, 3.85, 10.8], [6.4, 3.985, 7.074], [8.427, 10.237, 12.037], [2.974, 1.534, 12.03], [9.806, 0.406, 12.624], [7.18, 6.887, 6.222], [9.618, 8.591, 7.58], [5.838, 10.408, 10.864], [2.889, 2.609, 8.59], [0.736, 9.171, 9.905], [0.493, 3.181, 12.895], [7.627, 3.572, 9.829], [6.654, 5.325, 6.132], [0.312, 4.53, 12.031], [2.307, 5.9, 5.87], [6.117, 7.909, 5.491], [4.882, 3.891, 11.418], [0.992, 3.598, 7.064], [4.007, 4.516, 10.191], [8.722, 7.001, 5.662], [0.291, 6.332, 10.109], [6.251, 1.048, 8.638], [8.091, 9.01, 7.944], [7.908, 1.935, 10.141], [3.432, 8.661, 8.516], [2.198, 0.887, 10.718], [3.286, 0.39, 13.081], [0.709, 1.144, 8.512], [9.41, 0.334, 14.313], [4.889, 4.062, 7.644], [10.416, 4.782, 10.465], [2.571, 5.163, 8.345], [4.986, 8.916, 6.116], [4.439, 8.438, 12.447], [1.541, 0.062, 9.478], [1.743, 7.653, 11.791], [0.806, 8.001, 5.624], [0.138, 6.085, 7.289], [6.625, 2.439, 6.493], [6.478, 3.502, 16.417], [0.606, 10.079, 12.489], [0.571, 6.12, 15.046], [9.456, 7.906, 11.6], [8.842, 4.474, 10.364], [5.283, 8.871, 11.129], [2.778, 10.134, 8.509], [0.427, 7.814, 10.856], [1.266, 2.675, 8.399], [3.678, 4.028, 8.71], [6.469, 0.862, 7.013], [4.318, 2.388, 11.655], [8.083, 8.576, 12.145], [2.92, 6.893, 14.096], [7.447, 4.266, 8.273], [7.717, 10.283, 6.957], [4.834, 8.659, 7.722], [3.55, 8.438, 5.429], [7.058, 0.518, 9.913], [1.484, 5.181, 7.119], [7.299, 7.582, 7.707], [1.98, 2.647, 12.7], [7.95, 9.712, 9.414], [1.304, 8.726, 14.856], [5.354, 0.035, 6.088], [6.76, 8.12, 11.291], [2.321, 7.546, 6.051], [8.296, 8.609, 16.951], [6.805, 4.631, 18.613], [3.688, 4.19, 25.279], [6.134, 7.684, 25.326], [3.154, 5.981, 19.045], [6.453, 5.933, 23.514], [7.57, 0.685, 23.794], [8.626, 6.393, 19.653], [3.733, 5.929, 23.318], [3.424, 9.166, 19.11], [2.754, 7.767, 21.611], [8.987, 9.432, 23.317], [7.571, 4.184, 23.8], [8.941, 7.685, 25.275], [3.687, 0.685, 25.269], [2.322, 7.682, 23.796], [6.129, 0.68, 25.319], [5.34, 2.684, 21.347], [2.458, 0.584, 21.644], [7.132, 3.884, 21.75], [9.776, 9.917, 21.194], [3.072, 10.263, 16.688], [8.935, 0.687, 25.271], [4.445, 5.149, 16.864], [6.954, 8.352, 15.576], [10.235, 5.932, 24.903], [9.684, 4.486, 21.557], [2.322, 4.184, 23.8], [4.987, 9.43, 24.898], [6.452, 2.435, 23.512], [1.207, 9.433, 23.516], [10.356, 4.83, 18.383], [7.88, 0.641, 18.484], [6.132, 4.18, 25.33], [5.074, 5.69, 20.963], [8.981, 2.438, 23.318], [4.984, 5.931, 24.906], [2.319, 0.684, 23.798], [3.732, 2.44, 23.32], [6.429, 6.862, 20.228], [7.574, 7.682, 23.8], [3.114, 5.881, 21.019], [1.203, 5.932, 23.509], [1.327, 3.646, 19.259], [1.362, 4.39, 16.859], [6.743, 2.227, 19.986], [1.816, 2.381, 20.759], [8.939, 4.19, 25.276], [3.735, 9.43, 23.314], [1.202, 2.433, 23.509], [10.426, 1.477, 21.007], [10.25, 7.762, 21.944], [-0.019, 6.757, 17.925], [2.23, 4.175, 21.732], [3.734, 9.533, 21.083], [3.863, 3.04, 20.105], [10.234, 9.432, 24.905], [8.657, 2.69, 21.051], [0.884, 7.68, 25.326], [0.878, 0.684, 25.327], [4.984, 2.433, 24.905], [5.625, 8.682, 20.549], [0.882, 4.18, 25.326], [7.781, 7.141, 21.739], [3.691, 7.683, 25.268], [9.448, 8.262, 18.5], [10.233, 2.433, 24.903], [3.938, 7.722, 17.751], [7.371, 2.265, 13.883], [6.759, 0.017, 19.978], [6.458, 9.431, 23.506], [8.981, 5.935, 23.317], [9.439, 4.561, 16.603], [2.454, 7.174, 16.664], [7.721, 8.315, 13.723], [8.257, 9.062, 20.112], [8.011, 1.177, 14.962], [2.932, 4.171, 18.11], [3.547, 0.778, 17.926], [2.248, 1.078, 19.052], [3.698, 2.368, 17.228], [2.29, 9.2, 13.198], [9.075, 3.358, 19.181], [9.928, 2.012, 12.435], [5.156, 0.674, 21.282], [5.777, 6.85, 18.323], [5.191, 0.451, 18.453], [0.199, 9.392, 19.58], [7.606, 2.527, 18.103], [9.556, 6.27, 21.309], [6.79, 0.033, 15.414], [6.946, 6.217, 15.984], [0.51, 6.107, 20.294], [8.634, 1.991, 16.32], [5.14, 8.39, 16.3], [8.008, 0.68, 21.582], [6.164, 5.088, 17.047], [3.532, 6.595, 12.321], [0.222, 3.537, 14.47], [4.663, 4.979, 12.564]]}, "run_times": ["melt and quench of 2 cells with the learned potential PET-MAD, 64 runs (172 atoms): 2,296 to 7,483 s each on 4 vCPUs (AMD EPYC, Intel Xeon).", "r²SCAN relaxation, 128 runs (172 atoms): 174 to 1,281 s each on 16 vCPUs (AMD EPYC, Intel Xeon).", "HSE06 single point, 4 runs (172 atoms): 741 to 2,002 s each on 16 vCPUs (AMD EPYC, Intel Xeon)."]}